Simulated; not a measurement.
{"formula": "CaAgPdF6", "space_group": "C2/c", "property": "magnetic ground state among collinear orders", "method": {"name": "r²SCAN", "program": "dft", "known_error": "On insulators without a U in our tests, it told rightly whether a magnet has a net moment or is an antiferromagnet in 124 of 135, missed measured ordered moments by 0.4 μB on average, and gave an order to 9 of 22 that really have none. Its competing phases and elements may have used any of our builds. Put on one zero, their energies agreed within 0.13 meV per atom in nine of ten, but about one magnetic run in fifty ended in another state."}, "notes": ["The moments are spins alone, and a site's is that within a sphere whose radius is about 0.4 of its atom's shortest bond.", "A label such as F3 counts that element's sites, in the structure's order."], "caution": "Some of these results are doubtful; see the notes after them.", "values": {"magnetic_order": "antiferromagnetic", "kind_of_order_is_decided_in_this_method": false, "net_moment_μB_per_formula_unit": 0.0, "site_moments_μB": {"Pd": [0.63, -0.63], "F3": [0.11, -0.11]}, "list_of_orders": [{"order": "parallel spins (0.9 μB on Pd)", "energy_meV_per_magnetic_atom": 0}, {"order": "the ground state's order (spins opposed in 2/3 of the Pd–Pd pairs at 5.72 Å)", "energy_meV_per_magnetic_atom": 53}, {"order": "spins opposed in half of the Pd–Pd pairs at 5.72 Å (0.8 μB on Pd)", "energy_meV_per_magnetic_atom": 74}, {"order": "no moments", "energy_meV_per_magnetic_atom": 334}]}, "structure": {"cell": {"a": 5.882, "b": 9.831, "c": 9.373, "beta": 90.02}, "sites": [["Ag", "4a", 0, 0, 0], ["Ca", "4e", 0, 0.3248, 0.25], ["Pd", "4e", 0, 0.6622, 0.25], ["F", "8f", 0.1434, 0.4852, 0.8631], ["F", "8f", 0.1534, 0.1926, 0.8618], ["F", "8f", 0.1824, 0.165, 0.3728]], "relaxed_in": "r²SCAN", "starting_structure": "a calculated one from the Alexandria database"}, "ground_state": {"method": "r²SCAN", "program": "dft", "energy_above_hull_meV_per_atom": 83}, "notes_on_the_results": {"notes": ["By their coarse meshes of k-points, the list's energies can be several meV off.", "The crystal's relaxation began in space group P-31c with 18 atoms in the primitive cell, and didn't keep that symmetry.", "The magnetic order is undecided, since the states that were compared may fill their orbitals differently. The values are for the one that ends lowest. Spins are parallel out to 5.67 Å, and opposed in all of the Pd–Pd pairs at 5.73 Å and in all at 5.80 Å. The spins form alternating (100) layers, 2.9 Å apart.", "This is the lowest state found from 12 collinear starts. The list's distances and energies, per Pd, are from rougher runs with fewer k-points, on the structure relaxed from parallel spins. With the two compared states relaxed and with the full k-points, this state lies 80 meV per Pd below parallel spins. The list leaves out further states, from +82 up.", "This order ends lower than in the list, after a relaxation that strains the crystal by up to 2.7% and shifts atoms by up to 0.14 Å.", "The starting structure's symmetry leaves electrons in a partly filled degenerate level, which this order's lower symmetry splits. Parallel spins weren't found with it split alike, so the difference between the two isn't a coupling of spins alone.", "Without a U, the gap in r²SCAN of a compound with moments on an open d shell can be several times too narrow."]}}